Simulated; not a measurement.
{"formula": "Dy3CoGaSe7", "space_group": "P6_3", "property": "a calculation that gave no result", "of": {"calculation": "small strains"}, "method": {"name": "small strains, for the crystal as relaxed in r²SCAN", "program": "Our DFT code for the ground state"}, "notes": ["The remaining notes are on the crystal's structure and ground state.", "Dy is calculated as trivalent, with its 4f electrons held in the core, so their moment and levels are left out. Its PAW file is pslibrary's, regenerated with an added f projector that was set by agreement with VASP.", "r²SCAN can choose the wrong magnetic order, or give one to a crystal that really has none."], "caution": "The crystal's structure or ground state is in some doubt; see the notes after the results.", "structure": {"cell": {"a": 10.004, "c": 6.445}, "sites": [["Dy", "6c", 0.1577, 0.3764, 0], ["Co", "2a", 0, 0, 0.331], ["Ga", "2b", "1/3", "2/3", 0.4226], ["Se", "2b", "1/3", "2/3", 0.7919], ["Se", "6c", 0.085, 0.5651, 0.2653], ["Se", "6c", 0.1053, 0.2383, 0.5927]], "relaxed_in": "r²SCAN", "starting_structure": "a calculated one from the Materials Project"}, "ground_state": {"method": "r²SCAN", "program": "our DFT code", "energy_above_hull_meV_per_atom": 42, "magnetic_order_without_4f_moments": "antiferromagnetic"}, "notes_on_the_results": {"notes": ["It was stopped before it finished.", "The remaining notes are on the crystal's structure and ground state.", "In its magnetic order, a distortion shifts atoms by up to 0.06 Å, which is averaged out in the structure that is given.", "Without a U, the gap in r²SCAN of a compound with moments on an open d shell can be several times too narrow."]}, "run_times": {"this_calculation": ["Our DFT code, r²SCAN relaxation in a fixed cell, 5 runs (48 atoms, 60 k-points, spin-polarised): from 3.1 min (3 steps) to 15 min (5 steps) on 16 vCPUs, summing to 49 min.", "Our DFT code, r²SCAN relaxation in a fixed cell, with its SCF unconverged, 7 runs (48 atoms, 60 k-points, spin-polarised): 33 min to 1.8 h each on 16 vCPUs, summing to 8.8 h.", "Our DFT code, r²SCAN relaxation in a fixed cell, 8 runs (48 atoms, 60 k-points, spin-polarised): from 73 min (8 steps) to 5.6 h (7 steps) on 16 vCPUs, summing to 27 h.", "Our DFT code, r²SCAN relaxation in a fixed cell, 2 runs (48 atoms, 60 k-points, spin-polarised, 8 steps): 3.2 to 5.7 h each on 32 vCPUs (Intel Xeon).", "Our DFT code, r²SCAN relaxation in a fixed cell, out of memory, 5 runs (48 atoms, 60 k-points, spin-polarised): 4 to 16 s each on 32 vCPUs, summing to 39 s.", "Our DFT code, r²SCAN single point (48 atoms, 60 k-points, spin-polarised): 74 s on 16 vCPUs (AMD EPYC).", "Together these used 868 vCPU-hours."]}}